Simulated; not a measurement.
{"property": "binding of a point defect to a dislocation", "host": "AlAs", "host_structure": "zinc-blende", "dislocation": "30° Shockley partial", "burgers_vector": "1/6⟨112⟩, 2.32 Å long", "line": "⟨110⟩", "glide_plane": "{111}", "core": "Al core", "form": "glide set, with its core atoms paired along the line", "defect": "As in place of Al", "series": ["Substitutes for Al, and its vacancy, at the 30° Shockley partial (Al core) in AlAs, by defect", "As in place of Al at the dislocations of AlAs, by dislocation"], "definition": "The defect's energy in the perfect crystal less that at its best place found at the core, each over the same cell without it, so that a positive value means attraction. The defect is defined by the atoms added and removed, and may take any shape. The main value has the Fermi level at the middle of each method's own gap, and on each side the charge that HSE06 makes stable there, among those found. The cores' own bands keep their filling.", "cell": "A periodic cell of 576 atoms, 16.1 Å long along the line, has two straight dislocations of opposite sign, joined by a ribbon of intrinsic stacking fault. Each lies 19 Å from the nearest other, and the cell was strained to cancel its mean stress, except along the line. The two cores are chemically unlike, and can carry opposite charges, which shifts each one's electrostatic potential. One dislocation takes the defect.", "method": "Plane-wave PAW DFT in our DFT code, at 0 K, with no vibrations or spin–orbit coupling. Every run has a cutoff of 330 eV (the middle of its fade, and below the program's default for many elements), with our DFT code's larger frozen core for As, and Gaussian smearing of 0.01 eV. r²SCAN relaxed the structures, at its own lattice. The values in HSE06 and a dielectric-dependent r²SCAN hybrid (12.1% exact exchange, which is 1/ε∞ in r²SCAN) are single points on those. Each supercell's energy follows our DFT code's search for lower electronic states, magnetic ones included. The reference is a perfect supercell of 576 atoms with the same length along the line. Forces are under 0.02 eV/Å, at the k-point (¼, ¼, ¼). Charged cells have Kumagai and Oba's correction, with r²SCAN's static permittivity (a mean of 10.3), and the two cells are aligned by the potential at the atoms farthest from the cores. A charge counts only where our own test finds its carriers bound to the defect, and not spread through the cell or along a core. A carrier that only a hybrid's own relaxation would trap is missed.", "search": "At the core the learned potential PET-MAD made 62 relaxations, from unlike sites and from random leaps. At each charge of the main search another learned potential relaxed 42 starts. DFT relaxed 21 structures: the lowest of those and some sites picked for their strain or bonding, and at other charges its own lowest and some with a bond opened. The perfect crystal was searched likewise, with 17 in DFT.", "known_errors": "This kind of calculation missed its small check against measurements. In Si, r²SCAN binds neutral O 44% and neutral B 90% more strongly than measured, and neutral Au 53% more weakly, though measurements average over sites. A weaker check of sites, mostly against images of nitride alloys, passed with 9 of 10: in eight cases in GaN, AlN and diamond (four from one experiment) r²SCAN puts the solute on the observed side of the core, as its size alone would, and in GaN it picks the dislocation that gathers more Al, but not the one that gathers more Mg. Binding energies in other hosts, and the charge levels, are unchecked. In 15 repeats, a cell with 1.8 times the atoms changed r²SCAN's binding by 0.025 eV (3%) on average, and by up to 0.08 eV (20%) for a charged dopant in GaAs. In 5, a longer line changed it by 0.016 eV (1%) on average. In 29 random cases, two searches from different seeds, one twice as wide and neither with exchanges of atoms, gave main values within 0.05 eV in 25. For a vacancy and an interstitial in SiC they differed by 0.6 and 0.7 eV (19 and 66%). In 6 cases the energy at some charge differed by over 0.1 eV, so the other charges and the levels are less sure. On 67 bindings in 14 semiconductors, r²SCAN in VASP differed by 0.024 eV (2%) on average, and at most by 0.18 eV (43%), for Cu in InP. That leaves out five in which VASP ended in another spin state, and those in which it gave no value. In 58 tests of r²SCAN, PBEsol and RPBE on small cells, these settings gave forces within 0.5% of those at 600 eV with the default cores.", "doubts": ["A charged defect's binding here includes the electrostatic potential of a charged line, which depends on the distance to the other core, and in a real crystal on its screening."], "charge": {"at_the_core": 2, "in_the_perfect_crystal": 1}, "binding_energy_eV": {"r²SCAN": 1.7, "HSE06": 1.82, "dielectric-dependent r²SCAN hybrid": 1.83}, "agreement": "All find attraction. They span 0.13 eV, or 7% of their mean size.", "by_charge": {"+3": {"r²SCAN at the core": "3 As + 1 Al at 2.44–2.73 Å, 1.0 μB, but not stable while the clean core is neutral, so the core itself may hold these carriers", "r²SCAN in the perfect crystal": "not calculated"}, "+2": {"r²SCAN at the core": "3 As + 1 Al at 2.44–2.72 Å, 0.0 μB", "r²SCAN in the perfect crystal": "4 As at 2.49 Å, 0.0 μB", "binding_eV": {"r²SCAN": 2.22, "HSE06": 2.17}}, "+1": {"r²SCAN at the core": "3 As + 1 Al at 2.44–2.77 Å, 1.0 μB", "r²SCAN in the perfect crystal": "4 As at 2.55–2.56 Å, 1.0 μB", "binding_eV": {"r²SCAN": 1.72, "HSE06": 1.7}}, "0": {"r²SCAN at the core": "3 As + 1 Al at 2.43–2.96 Å, 0.0 μB", "r²SCAN in the perfect crystal": "4 As at 2.61 Å, 0.0 μB", "binding_eV": {"r²SCAN": 1.29, "HSE06": 1.34}}, "−1": {"r²SCAN at the core": "not calculated", "r²SCAN in the perfect crystal": "3 As at 2.53–2.54 Å, 1.0 μB, and metastable, as freeing carriers to a band gains 0.19 eV"}, "−2": {"r²SCAN at the core": "changes the other dislocation's bonds, probably by passing carriers to it", "r²SCAN in the perfect crystal": "4 As at 2.57–3.19 Å, 0.0 μB, and metastable, as freeing carriers to a band gains 0.37 eV"}}, "charge_levels": {"about": "Transitions between the charges that count, in eV above the perfect crystal's valence edge, so with no shallow, hydrogen-like ones. HSE06 has only the charges that r²SCAN makes stable in or near its gap, at the core or in the crystal. The core's are given only within the window in which the clean core stays neutral, as judged by the clean array's bands and by opening a bond to trap two carriers.", "r²SCAN": {"crystal's_gap": 1.81, "in_the_perfect_crystal": {"+2/+1": 0.39, "+1/0": 0.87}, "window": [0.69, 1.4], "at_the_core": {"+2/+1": 0.89, "+1/0": 1.3}, "binding_eV_with_the_Fermi_level_at_the_window's_ends": [1.92, 1.29]}, "HSE06": {"crystal's_gap": 2.09, "in_the_perfect_crystal": {"+2/+1": 0.69, "+1/0": 1.13}, "window": [0.86, 1.83], "at_the_core": {"+2/+1": 1.16, "+1/0": 1.49}, "binding_eV_with_the_Fermi_level_at_the_window's_ends": [2.0, 1.34]}}, "by_place": {"about": "r²SCAN's binding at each unlike place that it relaxed, with the charge 0 there and in the perfect crystal. It leaves out 1 where the defect didn't hold that charge or the other dislocation changed, which may be lower.", "columns": ["x from the core's middle (Å)", "y", "the clean site's volume (% over the crystal's)", "nearest atoms", "binding (eV)"], "rows": [[-0.1, 0.6, 1.9, "3 As + 1 Al at 2.43–2.96 Å", 1.29], [0.3, 0.6, 0.9, "3 As + 1 Al at 2.43–2.92 Å", 1.21], [1.9, -2.9, 4.5, "4 As at 2.57–2.81 Å", 0.39], [-9.8, -9.5, 0.1, "4 As at 2.60–2.63 Å", 0.01, "between the dislocations"], [-1.1, 3.8, -4.9, "4 As at 2.52–2.64 Å", 0.0]]}, "structures_in_r²SCAN": {"about": "Of the main states. Atoms are given in Å from the guest, with z along the line, and at the core y normal to {111}. The crystal's nearest neighbours are 2.46 Å apart. A Löwdin charge depends on its basis, and suits only a comparison of the two places.", "clean_core": {"period_ang": 8.03, "in_8.03_ang_of_line": {"rings_of_3_4_5_or_7_atoms": {"5": 3}, "atoms_without_their_four_usual_neighbours": {"Al bonded to 1 Al and 3 As": 2}}, "shortest_and_longest_bonds_ang": {"Al–As": [2.41, 2.56], "Al–Al": [2.59, 2.59]}, "least_and_greatest_bond_angle_deg": [87, 128]}, "at_the_core": {"ang_from_the_core's_middle": 0.6, "side": "the extra half-plane's (compressed)", "clean_site's_Voronoi_volume_percent_over_the_crystal's": 0.9, "clean_site's_neighbours": {"Al": 1, "As": 3}, "electron's_potential_energy_at_the_clean_site_over_the_far_atoms'_eV": 0.92, "nearest_atoms": "3 As + 1 Al at 2.44–2.72 Å", "ang_off_its_site": 0.08, "host_atoms_that_moved_over_0.3_bonds": 0, "Lowdin_charge_e": 0.19, "moment_added_to_the_cell_muB": 0.0, "charge_correction_eV": 0.28, "atoms": ["As 0.00 0.00 0.00", "As 2.13 -1.10 0.43", "As 0.05 2.33 0.78", "As -2.00 -1.07 1.07", "Al -0.03 -0.02 -2.72", "Al -3.32 -0.26 -0.91", "Al -1.15 3.17 -1.19", "Al 3.32 -0.29 -1.63", "As -2.15 -1.13 -2.88", "Al 2.40 3.06 0.64", "As 0.02 2.35 -3.17", "Al 1.82 -3.59 -0.02", "Al 3.21 -0.21 2.54", "As -3.38 2.19 -1.01", "Al -1.74 -3.55 1.51", "As 1.99 -1.09 -3.58", "As 3.46 2.17 -1.40", "Al -1.14 3.04 2.89", "As -0.53 -4.31 -0.46"]}, "in_the_perfect_crystal": {"nearest_atoms": "4 As at 2.55–2.56 Å", "ang_off_its_site": 0.0, "host_atoms_that_moved_over_0.3_bonds": 0, "Lowdin_charge_e": 0.25, "moment_added_to_the_cell_muB": 1.0, "guest's_Hirshfeld_moment_muB": 0.07, "charge_correction_eV": 0.07, "atoms": ["As 0.00 0.00 0.00", "As 0.00 2.55 0.00", "As -2.41 -0.85 0.00", "As 1.21 -0.85 2.09", "As 1.21 -0.85 -2.09", "Al -0.03 0.02 4.05", "Al -0.03 0.02 -4.05", "Al 1.16 -3.33 2.00", "Al -1.18 3.29 2.05", "Al -1.18 3.29 -2.05", "Al -2.32 -3.33 0.00", "Al 1.16 -3.33 -2.00", "Al 2.37 3.29 0.00", "Al -3.50 0.02 -2.05", "Al -3.50 0.02 2.05", "Al 3.53 0.02 2.00", "Al 3.53 0.02 -2.01"]}}, "run_times": ["r²SCAN relaxation of the host alone in the dipole's cell, with a search for lower electronic states, in our DFT code (576 atoms): 28 s on one H100.", "a search of a defect's sites and shapes, with the learned potential PET-MAD, 2 runs (576 atoms): 250 to 315 s each on 16 vCPUs (AMD EPYC).", "r²SCAN relaxation of the defect in the dipole's cell, with a search for lower electronic states, in our DFT code, 21 runs (576 atoms): 28 to 67 s each on one H100.", "relaxations with a learned potential, and not DFT, 10 runs (576 atoms): 2 to 7 s each on one shared H100.", "HSE06 single point of the defect in the dipole's cell, with a search for lower electronic states, in our DFT code, 4 runs (576 atoms): 49 to 58 s each on one H100.", "HSE06 single point of the host alone in the dipole's cell, with a search for lower electronic states, in our DFT code (576 atoms): 48 s on one H100.", "r²SCAN relaxation of carriers that the clean core traps, in the dipole's cell, with a search for lower electronic states, in our DFT code, 2 runs (576 atoms): 27 to 141 s each on one H100.", "HSE06 single point of carriers that the clean core traps, in the dipole's cell, with a search for lower electronic states, in our DFT code (576 atoms): 49 s on one H100.", "dielectric-dependent r²SCAN hybrid single point of the defect in the dipole's cell, with a search for lower electronic states, in our DFT code (576 atoms): 68 s on one H100.", "dielectric-dependent r²SCAN hybrid single point of the host alone in the dipole's cell, with a search for lower electronic states, in our DFT code (576 atoms): 67 s on one H100.", "r²SCAN relaxation of the host alone in the perfect supercell, with a search for lower electronic states, in our DFT code (576 atoms): 24 s on one H100.", "r²SCAN relaxation of the defect in the perfect supercell, with a search for lower electronic states, in our DFT code, 17 runs (576 atoms): 26 to 76 s each on one H100.", "HSE06 single point of the defect in the perfect supercell, with a search for lower electronic states, in our DFT code, 4 runs (576 atoms): 47 to 53 s each on one H100.", "HSE06 single point of the host alone in the perfect supercell, with a search for lower electronic states, in our DFT code (576 atoms): 50 s on one H100.", "dielectric-dependent r²SCAN hybrid single point of the defect in the perfect supercell, with a search for lower electronic states, in our DFT code (576 atoms): 73 s on one H100.", "dielectric-dependent r²SCAN hybrid single point of the host alone in the perfect supercell, with a search for lower electronic states, in our DFT code (576 atoms): 72 s on one H100."]}